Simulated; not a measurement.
{"property": "migration barrier of a dopant or an impurity", "host": "SnO", "host_structure": "tetragonal", "guest": "Ag", "defect": "interstitial Ag", "charge": 1, "unpaired_electrons": 0, "choice_of_charge": "A rough first look in r²SCAN tried the charges +2, +1 and 0, and set aside +2 and 0, for which it had no lowest form that held its carriers. This one was taken as the only one left. It needn't be the stable one at a given Fermi level.", "definition": "The highest point of the lowest path that was found on which the guest can travel without end in at least one direction, counted from the defect's lowest form (a form is a relaxed local minimum), at a fixed charge and spin. As for diffusion in equilibrium, the path needn't pass through that form, though a guest that starts there has to get out of it first. The guest may take a host atom's site while that atom stays beside it (within 3.3 Å for the lowest form, unless the path has a lower one, and about 4.7 Å on the way, or 0.3 Å more in the larger cell). It leaves out the energy to form the defect, and any trapping at others.", "method": "Plane-wave PAW DFT in our DFT code, on the host's r²SCAN lattice, with the supercell fixed and all atoms free. Forms were relaxed from many starts and joined by climbing-image elastic bands, in r²SCAN at 420 eV, in 64 sites with one mean-value k-point. The search then went on from its low forms and hops in 216 sites with one mean-value k-point. In all it took 63 relaxations and 29 bands in r²SCAN. r²SCAN's barrier is from single points on the deciding structures, at 520 eV with 2×2×2 k-points. HSE06's adds to each of those the change from r²SCAN to HSE06 in the 64-site cell, where both relaxed the forms and the bands. HSE06 had no search of its own. The barrier has no spin polarisation. Single points at 420 eV, with the searches' k-points, then tested the lowest form and the highest saddle against r²SCAN's triplet and, if that lay under 2.5 eV above, against a start with opposite spins. Warnings about magnetism can come from those. A charged cell has a uniform background, and no correction, which would nearly cancel in a barrier. There is no zero-point, thermal, spin–orbit or added dispersion term.", "known_errors": "Against measured barriers of interstitials, r²SCAN missed 13 in covalent semiconductors, mostly silicon, by 0.11 eV on average (at worst 0.75 too low); 5 of H, Li and He in TiO₂, SnO₂ and In₂O₃ by 0.42 eV on average (at worst 1.15 too low); and 10 loosely measured ones, most in nitrides, by 0.43 eV on average (at worst 1.15 too low). HSE06 did about as well. None was of a halogen or in HfO₂, ZrO₂ or Al₂O₃, and a measured barrier can include trapping or be along a harder direction. The search can miss a lower form or path. A second one, with other random starts and twice the effort, moved 3 of 97 barriers by over 0.1 eV. VASP, on the same structures, came within 0.02 eV of 18 r²SCAN barriers of closed-shell defects in hosts with a gap, on average, and 0.11 at worst.", "migration_barrier_eV": {"r2SCAN": 0.41, "HSE06": 0.43}, "r2SCAN_barrier_is_for_travel": "within the (0 0 1) plane", "directions": {"about": "These are r²SCAN's as relaxed, and those by extent count from form A. Directions and planes are in the conventional cell, and stand for their equivalents, which together may span more dimensions than one path does. All but the lowest had a lighter search, and so are upper bounds.", "r2SCAN_barriers_by_extent_of_travel_eV": {"within the (0 0 1) plane": 0.4, "in all three dimensions": 2.53}}, "path": {"about": "Structures and energies here are r²SCAN's as relaxed, before the final single points, and energies count from form A. A letter stands for all of a form's copies by symmetry, and a hop may be taken either way. Up to five of the lowest forms are listed, with those on the path. Other atoms than those named may lie well off their sites.", "forms": {"A": {"r2SCAN_energy_eV": 0.0, "is": "Ag between the sites. Nearest to the guest are 4 Sn at 2.61 Å and 2 O at 3.03 Å."}, "B": {"r2SCAN_energy_eV": 0.32, "is": "Ag between the sites. Nearest to the guest are 1 Sn at 2.52 Å, 4 O at 2.78 Å and 4 Sn at 2.89 Å."}}, "hops": [{"hop": 1, "between": ["B", "A"], "largest_moves": "Ag by 2.0 Å", "r2SCAN_energies_along_it_eV": [0.32, 0.35, 0.4, 0.27, 0.06, 0.0], "is_the_highest": true}], "a_sequence_of_hops_that_repeats": [1, 1], "at_the_highest_saddle": "Nearest to the guest are 3 Sn at 2.50 to 2.69 Å, 1 O at 2.78 Å and 2 O at 3.11 Å."}, "r2SCAN_as_relaxed_by_sites_in_the_supercell_eV": {"64": 0.32, "216": 0.4, "64, for the larger cell's form and saddle": 0.32}, "structures": {"about": "The cells are the host's r²SCAN ones. The atoms are those within 4.5 Å of the guest, in Å from it, as r²SCAN relaxed them. The saddle needn't lie beside the lowest form.", "space_group": "P4/nmm (129)", "conventional_cell_ang": [[3.808, 0.0, 0.0], [0.0, 3.808, 0.0], [0.0, 0.0, 4.94]], "supercell_ang": [[-11.423, 11.423, 0.0], [-11.423, -11.423, 0.0], [11.423, 0.0, 14.819]], "lowest_form": ["Ag 0.00 0.00 0.00", "Sn -1.89 0.00 -1.79", "Sn 1.89 0.00 -1.79", "Sn 0.00 1.89 1.79", "Sn 0.00 -1.89 1.79", "O 0.00 0.00 3.03", "O 0.00 0.00 -3.03", "O -1.91 1.91 -2.77", "O 1.91 1.91 -2.77", "O -1.91 1.91 2.77", "O -1.91 -1.92 2.77", "O 1.91 1.92 2.77", "O 1.91 -1.92 2.77", "O 1.92 -1.91 -2.77", "O -1.91 -1.91 -2.77", "Sn -1.99 0.00 3.95", "Sn 1.99 0.00 3.95", "Sn 0.00 1.99 -3.95", "Sn 0.00 -1.99 -3.95", "Sn -3.74 1.88 1.45", "Sn 3.74 1.88 1.45", "Sn -1.88 3.74 -1.45", "Sn 1.88 3.74 -1.45", "Sn -3.74 -1.88 1.45", "Sn 3.74 -1.89 1.45", "Sn -1.89 -3.74 -1.45", "Sn 1.88 -3.74 -1.45"], "highest_saddle": ["Ag 0.00 0.00 0.00", "Sn 0.00 -0.71 -2.39", "Sn 1.97 1.33 1.27", "Sn -1.97 1.33 1.27", "O 0.00 1.31 2.45", "O 1.94 -0.59 2.36", "O -1.94 -0.59 2.36", "Sn 1.89 -2.45 1.07", "Sn -1.89 -2.45 1.07", "O 0.00 -2.46 2.24", "O 0.00 1.23 -3.28", "Sn 0.00 -0.63 3.51", "Sn 0.00 3.08 -1.90", "O 1.93 -0.69 -3.24", "O -1.93 -0.69 -3.25", "O 0.00 -2.61 -3.25", "Sn 3.75 -0.65 -1.88", "Sn -3.75 -0.65 -1.88", "O 1.93 3.21 2.28", "O -1.93 3.21 2.28"]}, "warnings_in_any_run_including_those_set_aside": {"cutoff_below_recommended": "The cutoff of 420 eV is below the recommended 500 eV.", "lost_moment": "An atom or the cell lost its initial magnetic moment.", "neb_end_point": "The last end point has a residual force of 0.179 eV/Å, so the barrier from this end point is underestimated.", "no_starting_moments": "The calculation may have missed a lower-energy magnetic state."}, "run_times": ["a first look at one charge, with several r²SCAN relaxations side by side, in our DFT code (65 atoms): 264 s on 16 vCPUs (AMD EPYC).", "a stretch of the search, which is many r²SCAN relaxations and elastic bands, in our DFT code, 2 runs (65 to 217 atoms): 3,186 to 3,894 s each on 16 vCPUs (AMD EPYC).", "r²SCAN single point, in our DFT code, 2 runs (65 atoms): 18 to 21 s each on 16 vCPUs (AMD EPYC).", "r²SCAN single point, at the higher cutoff and on the finer mesh, in our DFT code, 2 runs (217 atoms): 341 to 377 s each on 16 vCPUs (AMD EPYC).", "relaxations in r²SCAN and then in HSE06, in our DFT code (65 atoms): 81 s on 16 vCPUs (AMD EPYC).", "elastic bands in r²SCAN and then in HSE06, with their ends' relaxations, in our DFT code (65 atoms): 323 s on 16 vCPUs (AMD EPYC).", "HSE06 single point, in our DFT code (65 atoms): 59 s on 16 vCPUs (AMD EPYC).", "r²SCAN single points that test a closed shell against spin-polarised states, in our DFT code (217 atoms): 762 s on 16 vCPUs (AMD EPYC).", "r²SCAN and HSE06 single points that test a closed shell against spin-polarised states, in our DFT code, 2 runs (65 atoms): 320 to 406 s each on 16 vCPUs (AMD EPYC)."]}